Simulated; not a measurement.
{"material": "amorphous SiO₂/largely crystalline HfO₂ with an oxide layer of 75% La and 25% Sm", "family": "dipole layers between amorphous silica and largely crystalline hafnia", "design": {"dopant": "La", "codopant": "Sm", "share": 25}, "added_cations_1e14_per_cm2": {"La": 5.44, "Sm": 1.81}, "method": "Learned potentials made this structure. NEP89 quenched the two films, and PET-MAD relaxed them, and then, with every mass set to 25 u, melted the middle of the stack at 5000 K, held it at 3200 K for 4.5 ps, cooled it to 1400 K in 9 ps and then to 100 K, and relaxed it. r²SCAN in our DFT code at 500 eV (PAW, Γ point, dipole correction) then relaxed it for up to 12 steps, towards 0.12 eV/Å. Atoms tagged 0 stayed where the potentials put them, and those tagged 2 moved as one body. The undoped stacks' and crystalline oxides' values were calculated beforehand in our DFT code, with the same PAW files. A threshold shift is the vacuum step of a blank, which is the same stack with a layer of HfO₂, less this stack's. The learned potential is poor for open 4f shells, so it melted Y in place of Sm, and only the DFT relaxation tells the two apart. There Sm is trivalent, with its 4f electrons held in the core, so their levels are left out of the gap.", "check_against_measurements": "This method missed its check: for six elements, differences between mean shifts were 0.32 V off, where 0.25 was allowed and predicting no change gives 0.44. That supports a large change's direction, and not its size. The other quantities are unchecked. No measured shift was compared for Sm.", "limits": "There is no silicon channel, gate metal or fixed charge, and the layer was put at the interface by hand. The potentials have no explicit long-range electrostatics. PET-MAD's energies favour large dipoles more than r²SCAN's do, so it probably exaggerates differences between layers. The slab's free faces can set its gap. The melt's height is fixed by an assumed volume for each oxide, which the added thickness mostly repeats.", "note": "This is one small glass. Its step scatters from glass to glass by 0.6 to 1.2 V, depending on the layer, so only the mean of many is a prediction. A state's shares are as our DFT code divides it among the atoms, and another division would give other shares.", "caution": "Some of these results are doubtful; see the notes after them.", "zero_of_the_shifts": "The blank only adds HfO₂ to HfO₂, which should shift nothing, yet its vacuum step lies 0.26 ± 0.05 V from that of the stack with no layer, for an unknown cause. So the zero of these shifts is unsure by about that much, and those from the blank were mostly more negative than the measured ones.", "threshold_shift_of_all_cells_V": {"mean": -0.629, "standard_error": 0.072, "cells": 127, "mean_from_the_stack_with_no_layer": -0.373}, "r2SCAN": {"vacuum_step_hafnia_less_silica_eV": -2.392, "slab_gap_eV": 3.296, "highest_filled_state_shares": {"Si": 0.03, "O": 0.93, "Hf": 0.0, "Sm": 0.0, "La": 0.03}, "lowest_empty_state_shares": {"Si": 0.0, "O": 0.4, "Hf": 0.6, "Sm": 0.0, "La": 0.0}, "threshold_shift_V": 0.087, "largest_force_left_eV_per_angstrom": 0.118, "dopants": {"La": {"effective_coordination_number": 5.22, "oxygen_bond_angstrom": 2.415, "share_of_its_oxygens_on_Si": 0.67, "share_of_its_oxygens_on_Hf": 0.42}, "Sm": {"effective_coordination_number": 7.04, "oxygen_bond_angstrom": 2.399, "share_of_its_oxygens_on_Si": 0.46, "share_of_its_oxygens_on_Hf": 0.62}}, "Si_O_Si_bridges": 39, "oxygens_on_one_Si": 18, "O_O_bonds": 0}, "structure_from_the_learned_potentials": {"cell_angstrom": [10.5, 10.5, 30.0], "elements": "Si O Si Si Si O O Si O O Si O O O O O Si O Si O O O O Si O Si Si O O O O Si O O O Si Si Si O O O Si Si Si Si O Si O O O O O O Si O O Si O O O O O O O O O Si O O Si O O Hf Hf O O O O Hf O Hf O O O O O O O Hf O O O O Hf Hf O O O Hf Hf O O Hf Hf O O O Hf O O O O O O O Hf Hf O Hf O O O O O O O O Hf O Hf O Hf Hf O O Hf O Hf O Hf O Hf Hf O O O O O Sm O La O O La O O Sm La La O La O O La", "tags": "00010100000110000111010101100011010000111011011010101100001101001110101121222121112211121121222212212221221122112221221111221112121121122122111111111111111111111111", "positions_angstrom": [[4.517, 4.554, 6.448], [3.075, 4.313, 7.142], [4.161, 9.939, 6.466], [9.425, 8.149, 13.541], [8.043, 7.101, 6.531], [8.875, 9.055, 12.3], [4.951, 3.144, 5.792], [3.866, 0.668, 8.946], [1.1, 3.578, 8.808], [8.564, 9.489, 8.897], [5.426, 1.963, 6.809], [4.982, 0.067, 14.079], [4.336, 2.568, 12.55], [9.339, 2.092, 8.537], [1.422, 2.11, 6.701], [8.844, 5.83, 5.935], [1.598, 0.598, 7.282], [4.138, 9.149, 16.15], [7.718, 5.552, 13.464], [8.401, 4.138, 12.989], [9.036, 8.365, 6.593], [2.442, 0.888, 12.864], [6.899, 2.22, 7.374], [5.702, 4.002, 17.413], [2.257, 0.732, 8.76], [5.769, 5.123, 11.302], [4.32, 9.16, 14.486], [7.51, 6.721, 8.029], [4.508, 1.939, 8.163], [8.569, 0.456, 6.64], [2.62, 7.168, 12.257], [1.773, 8.454, 12.768], [5.689, 4.797, 7.555], [4.21, 5.15, 11.721], [2.621, 10.382, 6.246], [6.006, 6.187, 8.328], [9.541, 4.578, 6.65], [8.461, 1.982, 7.155], [6.594, 5.998, 12.39], [5.841, 5.908, 9.888], [2.104, 2.566, 11.005], [9.264, 9.726, 7.43], [7.547, 2.878, 12.323], [2.991, 5.645, 12.672], [1.624, 3.633, 7.256], [4.05, 0.775, 10.559], [3.307, 1.701, 11.728], [5.227, 0.574, 5.994], [6.537, 3.667, 11.258], [0.638, 4.596, 6.391], [1.616, 4.808, 12.307], [5.017, 7.252, 7.607], [5.148, 3.395, 18.848], [1.438, 1.596, 13.963], [9.304, 4.631, 8.284], [4.519, 5.859, 5.457], [5.155, 7.275, 5.98], [0.322, 10.137, 7.474], [10.488, 8.469, 16.757], [2.77, 9.04, 13.99], [6.736, 7.377, 5.596], [3.369, 5.503, 14.259], [4.384, 8.617, 5.559], [4.37, 9.854, 8.105], [1.178, 9.319, 11.563], [10.123, 3.534, 10.781], [0.961, 3.432, 11.775], [8.979, 3.137, 6.134], [8.909, 6.627, 13.499], [10.008, 3.449, 9.169], [0.607, 0.474, 14.74], [2.369, 2.45, 15.005], [3.611, 2.788, 23.022], [2.004, 4.478, 20.486], [8.854, 1.377, 22.537], [3.613, 1.416, 24.497], [1.863, 3.906, 22.72], [3.613, 0.411, 20.34], [0.112, 2.792, 23.018], [7.107, 3.136, 20.967], [5.659, 10.069, 17.274], [4.286, 1.154, 17.274], [5.359, 1.378, 22.536], [3.608, 6.676, 24.468], [0.134, 8.53, 20.896], [0.158, 3.08, 16.766], [7.122, 8.702, 20.865], [1.866, 9.163, 22.708], [5.432, 4.353, 20.641], [3.463, 8.45, 20.883], [7.111, 4.236, 24.541], [0.14, 3.753, 20.896], [3.608, 4.234, 24.543], [0.114, 8.046, 22.989], [5.359, 5.384, 24.106], [8.86, 3.903, 22.726], [8.725, 8.956, 14.783], [3.617, 9.472, 24.527], [8.864, 0.122, 24.114], [0.074, 7.136, 18.314], [5.359, 3.904, 22.73], [0.113, 4.236, 24.535], [7.114, 8.043, 22.993], [3.577, 1.904, 18.968], [0.11, 6.676, 24.46], [5.357, 6.631, 22.514], [3.865, 5.606, 20.209], [8.692, 4.365, 20.411], [5.368, 9.161, 22.711], [1.863, 6.636, 22.51], [1.845, 0.778, 18.583], [3.375, 6.524, 17.21], [7.108, 1.418, 24.498], [0.115, 9.474, 24.527], [0.113, 1.417, 24.488], [9.061, 9.653, 20.551], [3.615, 8.044, 22.99], [7.108, 6.676, 24.469], [8.699, 9.482, 16.732], [8.945, 3.176, 18.871], [9.739, 0.542, 17.454], [5.05, 8.342, 18.903], [8.855, 6.632, 22.511], [7.118, 9.473, 24.532], [6.937, 5.593, 20.452], [6.291, 5.52, 17.65], [1.474, 6.109, 19.431], [1.863, 5.384, 24.099], [9.054, 5.934, 19.028], [7.108, 2.79, 23.024], [7.101, 0.227, 16.09], [5.227, 9.609, 20.503], [8.861, 5.384, 24.101], [2.066, 3.343, 18.802], [3.608, 3.116, 20.917], [5.366, 0.122, 24.115], [1.867, 1.38, 22.535], [0.064, 2.018, 18.416], [8.863, 9.161, 22.709], [1.866, 0.122, 24.112], [8.958, 8.654, 18.827], [1.765, 9.931, 20.278], [3.31, 7.173, 19.041], [0.154, 5.849, 16.845], [4.44, 4.166, 16.405], [10.436, 0.543, 20.23], [0.461, 2.583, 13.077], [7.071, 5.433, 14.945], [7.138, 7.207, 18.963], [6.843, 2.255, 13.66], [8.72, 4.366, 16.652], [6.987, 8.388, 17.11], [6.13, 0.214, 19.141], [4.799, 2.37, 14.746], [0.516, 8.008, 13.721], [1.808, 8.612, 18.75], [5.092, 6.388, 15.641], [1.696, 9.931, 16.396], [2.013, 4.556, 16.247], [5.322, 7.968, 14.153], [9.823, 10.37, 10.654], [6.788, 3.078, 16.721], [8.267, 1.529, 11.737], [7.264, 10.468, 13.558]]}, "structure_after_r2SCAN": {"cell_angstrom": [10.5, 10.5, 30.0], "elements": "Si O Si Si Si O O Si O O Si O O O O O Si O Si O O O O Si O Si Si O O O O Si O O O Si Si Si O O O Si Si Si Si O Si O O O O O O Si O O Si O O O O O O O O O Si O O Si O O Hf Hf O O O O Hf O Hf O O O O O O O Hf O O O O Hf Hf O O O Hf Hf O O Hf Hf O O O Hf O O O O O O O Hf Hf O Hf O O O O O O O O Hf O Hf O Hf Hf O O Hf O Hf O Hf O Hf Hf O O O O O Sm O La O O La O O Sm La La O La O O La", "tags": "00010100000110000111010101100011010000111011011010101100001101001110101121222121112211121121222212212221221122112221221111221112121121122122111111111111111111111111", "positions_angstrom": [[4.517, 4.554, 6.448], [3.075, 4.313, 7.142], [4.161, 9.939, 6.466], [9.191, 7.982, 13.37], [8.043, 7.101, 6.531], [8.673, 8.905, 12.143], [4.951, 3.144, 5.792], [3.866, 0.668, 8.946], [1.1, 3.578, 8.808], [8.564, 9.489, 8.897], [5.426, 1.963, 6.809], [4.686, -0.09, 13.969], [4.1, 2.57, 12.52], [9.339, 2.092, 8.537], [1.422, 2.11, 6.701], [8.844, 5.83, 5.935], [1.598, 0.598, 7.282], [3.884, 8.733, 15.92], [7.524, 5.378, 13.406], [8.166, 3.936, 12.966], [9.036, 8.365, 6.593], [2.339, 0.737, 12.817], [6.899, 2.22, 7.374], [5.233, 3.684, 17.288], [2.257, 0.732, 8.76], [5.577, 4.996, 11.225], [4.105, 8.95, 14.271], [7.51, 6.721, 8.029], [4.508, 1.939, 8.163], [8.569, 0.456, 6.64], [2.29, 6.956, 12.028], [1.54, 8.276, 12.586], [5.689, 4.797, 7.555], [3.986, 5.056, 11.526], [2.621, 10.382, 6.246], [6.006, 6.187, 8.328], [9.541, 4.578, 6.65], [8.461, 1.982, 7.155], [6.331, 5.799, 12.412], [5.815, 5.874, 9.882], [1.922, 2.386, 10.955], [9.264, 9.726, 7.43], [7.295, 2.702, 12.263], [2.798, 5.503, 12.54], [1.624, 3.633, 7.256], [4.017, 0.734, 10.565], [3.169, 1.607, 11.695], [5.227, 0.574, 5.994], [6.315, 3.524, 11.198], [0.638, 4.596, 6.391], [1.448, 4.565, 12.38], [5.017, 7.252, 7.607], [4.694, 2.988, 18.682], [1.267, 1.374, 13.886], [9.304, 4.631, 8.284], [4.519, 5.859, 5.457], [5.155, 7.275, 5.98], [0.322, 10.137, 7.474], [10.057, 8.045, 16.626], [2.568, 8.795, 13.782], [6.736, 7.377, 5.596], [3.194, 5.47, 14.117], [4.384, 8.617, 5.559], [4.37, 9.854, 8.105], [1.019, 9.228, 11.436], [10.008, 3.468, 10.773], [0.799, 3.232, 11.765], [8.979, 3.137, 6.134], [8.727, 6.444, 13.321], [10.008, 3.449, 9.169], [0.507, 0.22, 14.676], [2.103, 2.347, 14.881], [3.136, 2.354, 22.867], [1.547, 4.062, 20.318], [8.38, 0.943, 22.382], [3.138, 0.982, 24.341], [1.389, 3.472, 22.565], [3.153, 0.025, 20.163], [-0.362, 2.357, 22.862], [6.642, 2.658, 20.806], [5.278, 9.715, 17.158], [3.856, 0.72, 17.127], [4.885, 0.943, 22.381], [3.134, 6.242, 24.312], [-0.345, 8.156, 20.754], [-0.225, 2.716, 16.542], [6.655, 8.321, 20.758], [1.392, 8.729, 22.553], [4.98, 3.901, 20.49], [3.014, 8.053, 20.751], [6.637, 3.802, 24.385], [-0.318, 3.334, 20.762], [3.133, 3.8, 24.387], [-0.36, 7.612, 22.833], [4.885, 4.95, 23.951], [8.385, 3.469, 22.57], [8.452, 8.759, 14.608], [3.143, 9.038, 24.371], [8.39, -0.313, 23.959], [-0.38, 6.75, 18.223], [4.885, 3.47, 22.575], [-0.361, 3.802, 24.38], [6.64, 7.608, 22.837], [3.101, 1.509, 18.781], [-0.364, 6.242, 24.305], [4.882, 6.197, 22.359], [3.431, 5.18, 20.032], [8.244, 3.904, 20.241], [4.894, 8.726, 22.556], [1.389, 6.202, 22.355], [1.399, 0.368, 18.394], [2.879, 6.305, 17.066], [6.634, 0.984, 24.342], [-0.359, 9.04, 24.371], [-0.361, 0.983, 24.332], [8.592, 9.301, 20.417], [3.141, 7.609, 22.835], [6.634, 6.242, 24.314], [8.287, 9.093, 16.587], [8.532, 2.77, 18.672], [9.31, 0.154, 17.256], [4.563, 8.032, 18.745], [8.381, 6.198, 22.356], [6.644, 9.039, 24.376], [6.495, 5.124, 20.379], [5.88, 5.144, 17.58], [1.034, 5.721, 19.316], [1.388, 4.95, 23.944], [8.649, 5.54, 18.991], [6.634, 2.356, 22.868], [6.714, -0.128, 16.005], [4.767, 9.257, 20.371], [8.386, 4.95, 23.946], [1.603, 2.949, 18.646], [3.14, 2.689, 20.765], [4.892, -0.312, 23.96], [1.393, 0.946, 22.38], [-0.334, 1.641, 18.154], [8.389, 8.727, 22.554], [1.392, -0.312, 23.957], [8.513, 8.306, 18.686], [1.284, 9.566, 20.113], [2.848, 6.799, 18.94], [-0.308, 5.465, 16.763], [3.971, 3.935, 16.319], [9.986, 0.159, 20.066], [0.237, 2.285, 12.968], [6.923, 5.297, 14.909], [6.695, 6.828, 18.89], [6.605, 2.018, 13.576], [8.319, 3.954, 16.466], [6.536, 7.965, 16.902], [5.78, -0.193, 19.043], [4.538, 2.161, 14.691], [0.289, 7.888, 13.592], [1.337, 8.221, 18.632], [4.857, 6.328, 15.569], [1.372, 9.348, 16.193], [1.632, 4.387, 15.971], [5.199, 7.868, 13.878], [9.704, 10.388, 10.628], [6.277, 2.764, 16.52], [8.029, 1.395, 11.632], [6.947, 10.21, 13.36]]}, "notes_on_the_results": {"known_limit": "Where our DFT code holds a lanthanide's 4f shell in the core, it uses pslibrary's PAW files with an added f projector. That projector was set by agreement with VASP, so a repeat in VASP isn't wholly independent. "}, "run_times": ["melt and quench of 2 cells with the learned potential PET-MAD, 64 runs (164 atoms): 2,258 to 6,462 s each on 4 vCPUs (AMD EPYC, Intel Xeon).", "r²SCAN relaxation in our DFT code, 128 runs (164 atoms): 135 to 974 s each on 16 vCPUs (AMD EPYC, Intel Xeon).", "HSE06 single point in our DFT code, 4 runs (164 atoms): 419 to 680 s each on 16 vCPUs (AMD EPYC, Intel Xeon)."]}